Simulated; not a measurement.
{"series": "A molecule breaks one of a surface atom's bonds (the etchant: HF; the surface: 4H-SiC(000-1), with one H on each top C atom; the site: 1; the bond: to H; the atom's end groups: H; the atom's bonds to the solid: 3)", "what_changes": "the proton's relay", "about": "These values are gathered from the members' own records, and the series may have further members that aren't given here. A pair of members is compared in the methods that have both. The methods disagree on it if two put it in opposite orders, each by more than any stated margin, and it's otherwise too close to tell if one is within that margin. Signs are counted likewise. A percentage is null where the mean size is within the margin. Agreement between methods doesn't show that they're right.", "quantities": [{"quantity": "the adsorption energy, in eV", "methods_and_checks": [{"for": ["HF", "H₂O"], "about": "Plane-wave PAW DFT on slabs in VASP 6.6.1, with no zero-point terms. A learned potential proposed the structures, r²SCAN+rVV10 converged them, and any other method is a single point on those. Where 17 saddles from the same search were set against experiments, mostly for small molecules on silicon and metals, r²SCAN+rVV10's energy from the gas was off by 0.38 eV on average (70% of their mean size), and too low in 16. Against seven measured activation energies of eliminations from silanes, halodisilanes and germanes in the gas, r²SCAN+rVV10 with zero-point terms was off by 0.18 eV on average (8%), and missed our mark on the changes between like reactions (0.28 eV off, or about 100% of their mean size). On those molecules ωB97M-V (7%) and CCSD(T) (5%) met our marks. The highest step of one atom's removal didn't predict the measured activation energies of eight whole etches of Si and SiO₂, and missed our mark. Three of those, all by halogens or their atoms, had a stage for which no path to a stable product was found, and the other five were off by 0.8 eV on average (about 80%). These checks, and any counts of repeated searches, are from calculations in our DFT code, another code. The quickest 26 of 28 steps that were searched afresh in both codes had the same sort of outcome, though in one a search found only a part of the path. Their r²SCAN+rVV10 barriers and other energies differed by a mean 0.018 eV (under 2%), and by at most 0.05 eV but for two reaction energies (0.13 and 0.28 eV), whose searches probably found different products. The other 2 weren't compared. RPBE has no dispersion term, so can put a state that dispersion binds, as it does a large adsorbed molecule, far too high. The methods' agreement is therefore also counted without it."}, {"for": ["none"], "about": "Plane-wave PAW DFT on slabs in VASP 6.6.1, with no zero-point terms. A learned potential proposed the structures, r²SCAN+rVV10 converged them, and any other method is a single point on those. Where 17 saddles from the same search were set against experiments, mostly for small molecules on silicon and metals, r²SCAN+rVV10's energy from the gas was off by 0.38 eV on average (70% of their mean size), and too low in 16. Against seven measured activation energies of eliminations from silanes, halodisilanes and germanes in the gas, r²SCAN+rVV10 with zero-point terms was off by 0.18 eV on average (8%), and missed our mark on the changes between like reactions (0.28 eV off, or about 100% of their mean size). On those molecules ωB97M-V (7%) and CCSD(T) (5%) met our marks. The highest step of one atom's removal didn't predict the measured activation energies of eight whole etches of Si and SiO₂, and missed our mark. Three of those, all by halogens or their atoms, had a stage for which no path to a stable product was found, and the other five were off by 0.8 eV on average (about 80%). These checks, and any counts of repeated searches, are from calculations in our DFT code, another code. The quickest 26 of 28 steps that were searched afresh in both codes had the same sort of outcome, though in one a search found only a part of the path. Their r²SCAN+rVV10 barriers and other energies differed by a mean 0.018 eV (under 2%), and by at most 0.05 eV but for two reaction energies (0.13 and 0.28 eV), whose searches probably found different products. The other 2 weren't compared. RPBE has no dispersion term, so can put a state that dispersion binds, as it does a large adsorbed molecule, far too high. The methods' agreement is therefore also counted without it. A value “on a cluster” is a hybrid's on the slab, corrected to the named method on a cluster that is cut from it, and so isn't independent of that hybrid's."}], "members": [{"member": "HF", "note": "Its own record lists a doubt.", "r²SCAN+rVV10": -0.59, "HSE06-D3(BJ)": -0.52, "rev-vdW-DF2": -0.5, "RPBE": -0.11}, {"member": "H₂O", "note": "Its own record lists a doubt.", "r²SCAN+rVV10": -0.74, "HSE06-D3(BJ)": -0.7, "rev-vdW-DF2": -0.67, "RPBE": -0.26}, {"member": "none", "note": "Its own record lists a doubt.", "r²SCAN+rVV10": -0.21, "CCSD(T) on a cluster": -0.17, "HSE06-D3(BJ)": -0.19, "rev-vdW-DF2": -0.16, "RPBE": 0.02, "ωB97M-V on a cluster": -0.18}], "agreement": {"margin": 0.03, "all methods but RPBE and CCSD(T) on a cluster and ωB97M-V on a cluster": {"on_each_member's_sign": {"agree": 3, "disagree": 0}, "on_each_pair's_order": {"agree": 3, "disagree": 0}}, "all methods": {"on_each_member's_sign": {"agree": 2, "disagree": 0, "too_close_to_tell": 1}, "on_each_pair's_order": {"agree": 3, "disagree": 0}}, "HSE06-D3(BJ) against r²SCAN+rVV10": {"on_each_member's_sign": {"agree": 3, "disagree": 0}, "on_each_pair's_order": {"agree": 3, "disagree": 0}, "mean_difference": 0.0433, "mean_absolute_difference_as_percent_of_the_mean_size": 8.4, "mean_absolute_difference_in_changes_between_members_as_percent_of_their_mean_size": 9.4}, "rev-vdW-DF2 against r²SCAN+rVV10": {"on_each_member's_sign": {"agree": 3, "disagree": 0}, "on_each_pair's_order": {"agree": 3, "disagree": 0}, "mean_difference": 0.07, "mean_absolute_difference_as_percent_of_the_mean_size": 13.6, "mean_absolute_difference_in_changes_between_members_as_percent_of_their_mean_size": 7.5}, "RPBE against r²SCAN+rVV10": {"on_each_member's_sign": {"agree": 2, "disagree": 0, "too_close_to_tell": 1}, "on_each_pair's_order": {"agree": 3, "disagree": 0}, "mean_difference": 0.397, "mean_absolute_difference_as_percent_of_the_mean_size": 77.3, "mean_absolute_difference_in_changes_between_members_as_percent_of_their_mean_size": 47.2}}}, {"quantity": "the reaction energy, in eV", "methods_and_checks": [{"for": ["HF", "H₂O"], "about": "Plane-wave PAW DFT on slabs in VASP 6.6.1, with no zero-point terms. A learned potential proposed the structures, r²SCAN+rVV10 converged them, and any other method is a single point on those. Where 17 saddles from the same search were set against experiments, mostly for small molecules on silicon and metals, r²SCAN+rVV10's energy from the gas was off by 0.38 eV on average (70% of their mean size), and too low in 16. Against seven measured activation energies of eliminations from silanes, halodisilanes and germanes in the gas, r²SCAN+rVV10 with zero-point terms was off by 0.18 eV on average (8%), and missed our mark on the changes between like reactions (0.28 eV off, or about 100% of their mean size). On those molecules ωB97M-V (7%) and CCSD(T) (5%) met our marks. The highest step of one atom's removal didn't predict the measured activation energies of eight whole etches of Si and SiO₂, and missed our mark. Three of those, all by halogens or their atoms, had a stage for which no path to a stable product was found, and the other five were off by 0.8 eV on average (about 80%). These checks, and any counts of repeated searches, are from calculations in our DFT code, another code. The quickest 26 of 28 steps that were searched afresh in both codes had the same sort of outcome, though in one a search found only a part of the path. Their r²SCAN+rVV10 barriers and other energies differed by a mean 0.018 eV (under 2%), and by at most 0.05 eV but for two reaction energies (0.13 and 0.28 eV), whose searches probably found different products. The other 2 weren't compared. RPBE has no dispersion term, so can put a state that dispersion binds, as it does a large adsorbed molecule, far too high. The methods' agreement is therefore also counted without it. A relay comes back unchanged, so it can't change this energy. Any differences here only show which forms of the surface and the product each case's search found."}, {"for": ["none"], "about": "Plane-wave PAW DFT on slabs in VASP 6.6.1, with no zero-point terms. A learned potential proposed the structures, r²SCAN+rVV10 converged them, and any other method is a single point on those. Where 17 saddles from the same search were set against experiments, mostly for small molecules on silicon and metals, r²SCAN+rVV10's energy from the gas was off by 0.38 eV on average (70% of their mean size), and too low in 16. Against seven measured activation energies of eliminations from silanes, halodisilanes and germanes in the gas, r²SCAN+rVV10 with zero-point terms was off by 0.18 eV on average (8%), and missed our mark on the changes between like reactions (0.28 eV off, or about 100% of their mean size). On those molecules ωB97M-V (7%) and CCSD(T) (5%) met our marks. The highest step of one atom's removal didn't predict the measured activation energies of eight whole etches of Si and SiO₂, and missed our mark. Three of those, all by halogens or their atoms, had a stage for which no path to a stable product was found, and the other five were off by 0.8 eV on average (about 80%). These checks, and any counts of repeated searches, are from calculations in our DFT code, another code. The quickest 26 of 28 steps that were searched afresh in both codes had the same sort of outcome, though in one a search found only a part of the path. Their r²SCAN+rVV10 barriers and other energies differed by a mean 0.018 eV (under 2%), and by at most 0.05 eV but for two reaction energies (0.13 and 0.28 eV), whose searches probably found different products. The other 2 weren't compared. RPBE has no dispersion term, so can put a state that dispersion binds, as it does a large adsorbed molecule, far too high. The methods' agreement is therefore also counted without it. A value “on a cluster” is a hybrid's on the slab, corrected to the named method on a cluster that is cut from it, and so isn't independent of that hybrid's. A relay comes back unchanged, so it can't change this energy. Any differences here only show which forms of the surface and the product each case's search found."}], "members": [{"member": "HF", "note": "Its own record lists a doubt.", "r²SCAN+rVV10": 1.38, "HSE06-D3(BJ)": 1.56, "rev-vdW-DF2": 1.25, "RPBE": 1.44}, {"member": "H₂O", "note": "Its own record lists a doubt.", "r²SCAN+rVV10": 1.38, "HSE06-D3(BJ)": 1.56, "rev-vdW-DF2": 1.25, "RPBE": 1.44}, {"member": "none", "note": "Its own record lists a doubt.", "r²SCAN+rVV10": 1.38, "CCSD(T) on a cluster": 1.57, "HSE06-D3(BJ)": 1.56, "rev-vdW-DF2": 1.25, "RPBE": 1.43, "ωB97M-V on a cluster": 1.49}], "agreement": {"margin": 0.03, "all methods but RPBE and CCSD(T) on a cluster and ωB97M-V on a cluster": {"on_each_member's_sign": {"agree": 3, "disagree": 0}, "on_each_pair's_order": {"agree": 0, "disagree": 0, "too_close_to_tell": 3}}, "all methods": {"on_each_member's_sign": {"agree": 3, "disagree": 0}, "on_each_pair's_order": {"agree": 0, "disagree": 0, "too_close_to_tell": 3}}, "HSE06-D3(BJ) against r²SCAN+rVV10": {"on_each_member's_sign": {"agree": 3, "disagree": 0}, "on_each_pair's_order": {"agree": 0, "disagree": 0, "too_close_to_tell": 3}, "mean_difference": 0.18, "mean_absolute_difference_as_percent_of_the_mean_size": 13.0, "mean_absolute_difference_in_changes_between_members_as_percent_of_their_mean_size": null}, "rev-vdW-DF2 against r²SCAN+rVV10": {"on_each_member's_sign": {"agree": 3, "disagree": 0}, "on_each_pair's_order": {"agree": 0, "disagree": 0, "too_close_to_tell": 3}, "mean_difference": -0.13, "mean_absolute_difference_as_percent_of_the_mean_size": 9.4, "mean_absolute_difference_in_changes_between_members_as_percent_of_their_mean_size": null}, "RPBE against r²SCAN+rVV10": {"on_each_member's_sign": {"agree": 3, "disagree": 0}, "on_each_pair's_order": {"agree": 0, "disagree": 0, "too_close_to_tell": 3}, "mean_difference": 0.0567, "mean_absolute_difference_as_percent_of_the_mean_size": 4.1, "mean_absolute_difference_in_changes_between_members_as_percent_of_their_mean_size": null}}}]}